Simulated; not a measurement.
{"formula": "Sc6IrCu2", "space_group": "Immm", "property": "Mössbauer parameters", "of": {"nucleus": "193Ir"}, "method": {"name": "r²SCAN", "program": "dft", "known_error": "These runs use's own PAW data, which differ from the ground state's."}, "notes": ["Spin–orbit coupling is left out, which can move the gradients at and beside Ir. In our tests it moved some heavy elements' by next to nothing, and Bi's in Bi₂Se₃ by over half.", "Where the asymmetry is near 1, the signs and Vzz's axis say little."], "structure": {"cell": {"a": 8.808, "b": 8.756, "c": 9.07}, "sites": [["Sc", "8l", 0, 0.3284, 0.2807], ["Sc", "8m", 0.179, 0, 0.2603], ["Sc", "8n", 0.1907, 0.2549, 0], ["Ir", "2a", 0, 0, 0], ["Ir", "2d", 0.5, 0, 0.5], ["Cu", "4e", 0.3588, 0, 0], ["Cu", "4h", 0, 0.1295, 0.5]], "relaxed_in": "r²SCAN", "starting_structure": "a calculated one from the Alexandria database"}, "values": {"sites": {"Ir1": {"isomer_shift_mm_per_s": 2.05, "quadrupole_splitting_mm_per_s": 2.82, "Vzz_1e21_V_per_m2": 16.1, "asymmetry": 0.93, "Vzz_axis": "along a"}, "Ir2": {"isomer_shift_mm_per_s": 1.87, "quadrupole_splitting_mm_per_s": 5.04, "Vzz_1e21_V_per_m2": 29.8, "asymmetry": 0.79, "Vzz_axis": "along b"}}, "mean_isomer_shift_mm_per_s": 1.96}, "ground_state": {"method": "r²SCAN", "program": "dft", "energy_above_hull_meV_per_atom": 47, "magnetic_order": "none"}, "notes_on_the_results": {"notes": ["The parameters are for atoms at rest. Velocities are for the γ ray of 73 keV. The splitting has the sign of eQVzz, for the ground level's tabulated quadrupole moment Q of +751 mb (Stone, IAEA, INDC(NDS)-0833, 2021). A site's number counts its element's sites in the structure's order.", "By Löwdin's projections in the DFT code, Ir1's d orbitals hold 8.13 electrons, and dxy + dx²−y² − (dxz + dyz)/2 − dz² is −0.02, with z along the axis of Vzz; Ir2's d orbitals hold 8.14 electrons, and dxy + dx²−y² − (dxz + dyz)/2 − dz² is −0.03, with z along the axis of Vzz. These counts move charge from anions to cations, so they compare only between sites with like neighbours, and to about 0.03 electron. A positive imbalance makes Vzz more positive, but uneven p orbitals, which aren't counted, often outweigh it.", "The isomer shift is against Ir metal, from the density at the nucleus by a straight line that is fitted to the measured shifts of 7 sites. So few sites make the known error itself unsure, and five of them are complex ions, which we calculated in salts of our own choice."]}, "run_times": {"this_property": ["r²SCAN single point with electric field gradients (18 atoms, 500 k-points): 3.8 min on 4 vCPUs (Intel Xeon).", "r²SCAN single point with electric field gradients on a coarser k-mesh as a check (18 atoms, 256 k-points): 34 s on 4 vCPUs (AMD EPYC).", "r²SCAN single point (18 atoms, 256 k-points): 17 s on 16 vCPUs (AMD EPYC).", "Together these used 22 vCPU-minutes."]}}